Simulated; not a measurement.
{"formula": "NaZnPO4", "space_group": "I-4", "property": "effective masses", "method": {"name": "r²SCAN without spin–orbit coupling or phonons, as the bare bands' conductivity masses, averaged over each edge's carriers at 300 K", "program": "The DFT code and BoltzTraP2 26.3.1", "known_error": "We have no test on bands as narrow as its holes', whose masses depend strongly on the functional, and whose real carriers often hop as small polarons, while in our tests the electrons' masses of 12 semiconductors were 8% off HSE06's."}, "notes": ["A carrier's mass is the harmonic mean over directions.", "The distance to the next band is the least at one k-point, among the states within 0.1 eV of the edge.", "Coordinates of k are in the reciprocal axes of the conventional cell.", "The remaining notes are on the crystal's structure and ground state.", "The gap in r²SCAN is typically 20 to 30% too narrow, by our tests."], "caution": "The crystal's structure or ground state is in some doubt; see the notes after the results.", "values": {"electron_mass_mₑ": 0.51, "electron_density_of_states_mass_mₑ": 0.51, "effective_density_of_conduction_states_at_300_K_per_cm3": 9e+18, "conduction_bottom_at": "Γ", "distance_to_the_next_conduction_band_eV": 4.22, "hole_mass_mₑ": 6.7, "hole_masses_by_direction_mₑ": {"in the ab plane": 5.7, "along c": 9.9}, "hole_density_of_states_mass_mₑ": 21, "effective_density_of_valence_states_at_300_K_per_cm3": 2.5e+21, "valence_top_at": "zone-boundary point k = (0.5, 0.5, 0)", "distance_to_the_next_valence_band_eV": 0.07}, "structure": {"cell": {"a": 5.091, "c": 7.42}, "sites": [["Na", "2a", 0, 0, 0], ["Zn", "2b", 0, 0, 0.5], ["P", "2c", 0, 0.5, 0.25], ["O", "8g", 0.1456, 0.2951, 0.3659]], "relaxed_in": "r²SCAN", "starting_structure": "a calculated one from the Open Quantum Materials Database"}, "ground_state": {"method": "r²SCAN", "program": "dft", "energy_above_hull_meV_per_atom": 9, "magnetic_order": "none"}, "notes_on_the_results": {"notes": ["The remaining notes are on the crystal's structure and ground state.", "The crystal lies 9 meV per atom above another structure of this formula, in space group P2_1/c."]}, "run_times": {"this_property": ["r²SCAN single point with band energies, 6 runs (7 atoms, 5×5×5 k-mesh): from 6 s (bands at 3 k-points) to 25 s (bands at 320 k-points) on 4 vCPUs (Intel Xeon), summing to 1.7 min.", "BoltzTraP2, band interpolation and Boltzmann transport (7 atoms, 4 bands, 484 irreducible k-points): 33 s on 4 vCPUs (AMD EPYC).", "Together these used 8.9 vCPU-minutes."]}}